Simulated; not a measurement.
{"formula": "Li4Al3Si3O12Cl", "space_group": "P-43n", "property": "band gap", "method": {"name": "HSE06, without phonons or spin–orbit coupling, but for the values that name the coupling", "program": "dft"}, "structure": {"cell": {"a": 8.425}, "sites": [["Li", "8e", 0.1743, 0.1743, 0.1743], ["Al", "6c", 0.25, 0.5, 0], ["Si", "6d", 0.25, 0, 0.5], ["O", "24i", 0.0927, 0.3683, 0.6433], ["Cl", "2a", 0, 0, 0]], "relaxed_in": "r²SCAN", "starting_structure": "a calculated one from the Materials Project"}, "values": {"band_gap_eV": 6.94, "gap_type": "direct", "valence_top_at": "Γ", "conduction_bottom_at": "Γ", "least_direct_gap_eV": 6.94, "band_gap_with_spin_orbit_eV": 6.92}, "ground_state": {"method": "r²SCAN", "program": "dft", "energy_above_hull_meV_per_atom": 5, "band_gap_eV": 6.04, "magnetic_order": "none"}, "notes_on_the_results": {"notes": ["The gap with spin–orbit coupling is HSE06's, less the 0.02 eV that the coupling takes from the gap in r²SCAN on this structure."], "on_the_method": {"known_error": "In our tests on 19 crystals other than halides to which it gave over 6 eV, HSE06 missed the measured gap, mostly an edge of absorption, by 0.65 eV on average, and was usually too narrow."}}, "run_times": {"this_property": ["HSE06 single point with band energies (46 atoms, 3×3×3 k-mesh, bands at 3 k-points): 53 s on 16 vCPUs (AMD EPYC).", "r²SCAN+SOC single point with band energies (46 atoms, 3×3×3 k-mesh, with a search for the band edges over many further k-points): 2.4 min on 16 vCPUs (AMD EPYC).", "Together these used 53 vCPU-minutes.", "Of these, the runs added for a study of the band edges with spin–orbit coupling (methods run: r²SCAN+SOC) used 38 vCPU-minutes.", "A calculation may also rest on runs that weren't added for it."]}}